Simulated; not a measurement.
{"formula": "C14H14N2O4", "space_group": "P-1", "property": "orbital make-up of the electronic states", "method": {"name": "r²SCAN+rVV10, with Löwdin's projections of the states", "program": "our DFT code", "known_error": "In our tests on 61 crystals, our DFT code and VASP agreed within 0.05 eV on a centre and 1 point on a share nine times in ten, but another choice of orbitals often changes a share by 10 to 60% of itself, and typically moves a centre by 0.1 eV, or by 0.3 for an early metal's d and 0.7 for a metal's p."}, "notes": ["Our DFT code projects the states on free atoms' orbitals, made orthogonal by Löwdin's method, and our own script averages over energy, so counts and shares are approximate.", "A shell's centre is the mean energy of the middle 80% of its filled states, over all its element's atoms, and its marks are the means around their 10% and 90% points. Its count includes its share of the bonds, so a formally empty shell has one too.", "What a shell has below the lowest energy that is counted, as in the 2s bands of N, O and F, is left out, so its count can be short.", "Energies are from the valence-band top, and states are counted down to −12 eV. A shell may have gaps between its marks, so its centre is a mean and needn't be a level. Weight in a distant band can pull a mark far out, and the centre too.", "The shares of the highest filled and the lowest empty state are means over any states that are degenerate with them. Those within 0.3 eV can differ, since a flatter band nearby can outweigh that state.", "The rest of the states lies in shells that aren't named, such as most elements' outer s, or in no orbital, as between the atoms.", "The remaining notes are on the crystal's structure and ground state.", "In a crystal of molecules, the gap in r²SCAN+rVV10 was typically 35 to 45% narrower than by G₀W₀ in our tests."], "structure": {"cell": {"a": 5.29, "b": 5.918, "c": 9.878, "alpha": 87.99, "beta": 83.43, "gamma": 72.97}, "sites": [["C", "2i", 0.0667, 0.0966, 0.4889], ["C", "2i", 0.0802, 0.5336, 0.048], ["C", "2i", 0.1225, 0.4159, 0.1723], ["C", "2i", 0.1978, 0.7158, 0.0181], ["C", "2i", 0.221, 0.1188, 0.6043], ["C", "2i", 0.2804, 0.4791, 0.2577], ["C", "2i", 0.3486, 0.7695, 0.111], ["H", "2i", 0.0334, 0.2769, 0.2046], ["H", "2i", 0.0785, 0.7318, 0.5257], ["H", "2i", 0.178, 0.8145, 0.9236], ["H", "2i", 0.2048, 0.0644, 0.3957], ["H", "2i", 0.3211, 0.3899, 0.354], ["H", "2i", 0.4418, 0.9102, 0.0924], ["H", "2i", 0.4435, 0.2995, 0.6633], ["O", "2i", 0.2345, -0.0014, 0.7079], ["O", "2i", 0.3423, 0.2843, 0.5804], ["N", "2i", 0.3914, 0.6529, 0.2281]], "relaxed_in": "r²SCAN+rVV10", "starting_structure": "a measured one from the Crystallography Open Database"}, "values": {"filled_shells": {"C 2p": {"electrons_per_atom": 2.7, "centre_eV": -4.61, "lower_mark_eV": -9.3, "upper_mark_eV": -0.8}, "H 1s": {"electrons_per_atom": 0.7, "centre_eV": -5.38, "lower_mark_eV": -9.8, "upper_mark_eV": -2.3}, "O 2p": {"electrons_per_atom": 4.7, "centre_eV": -3.08, "lower_mark_eV": -7.5, "upper_mark_eV": -0.2}, "N 2p": {"electrons_per_atom": 3.6, "centre_eV": -3.8, "lower_mark_eV": -9.5, "upper_mark_eV": -0.6}}, "shares_within_0.3_eV_of_the_valence_band_top_percent": {"O 2p": 77, "C 2p": 14, "N 2p": 4, "H 1s": 2, "the rest": 3}, "shares_within_0.3_eV_of_the_conduction_band_bottom_percent": {"C 2p": 70, "N 2p": 26, "the rest": 3}, "shares_of_the_highest_filled_state_percent": {"O 2p": 84, "C 2p": 12, "N 2p": 2, "H 1s": 1, "the rest": 2}, "shares_of_the_lowest_empty_state_percent": {"C 2p": 71, "N 2p": 25, "the rest": 3}}, "ground_state": {"method": "r²SCAN+rVV10", "program": "our DFT code", "energy_above_hull_meV_per_atom": 174, "magnetic_order": "none"}, "run_times": {"this_property": ["Our DFT code, r²SCAN+rVV10 single point with density of states (34 atoms, 75 k-points, 660-point k-mesh for the density of states): 60 s on 16 vCPUs (Intel Xeon)."]}}